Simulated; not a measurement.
{"formula": "YMgCu2Ge2", "space_group": "P-3m1", "property": "Bader charges", "method": {"name": "r²SCAN, with Bader's analysis of the density", "program": "our DFT code", "known_error": "In our tests on over 100 crystals, our DFT code's and VASP's mean charges of an element differed by 0.01 e in the median, and by about 0.3 e at most, in perchlorates, where our DFT code's match a calculation with all the electrons."}, "notes": ["A Bader charge is not an oxidation state: in a salt it's usually smaller, and in an alloy it also counts how the atoms share the space.", "Our own script averages the atoms' charges, and gives any maximum of the density on a bond between two like atoms of a non-metal or metalloid to those atoms.", "Electrons between the atoms, as in an electride, count as an atom's unless the density has a maximum there."], "values": {"mean_charges_e": {"Y": 1.68, "Mg": 1.62, "Cu": -0.51, "Ge": -1.14}, "mean_basin_volumes_Å3": {"Y": 15.7, "Mg": 5.6, "Cu": 16.9, "Ge": 23.9}}, "structure": {"cell": {"a": 4.169, "c": 6.83}, "sites": [["Y", "1a", 0, 0, 0], ["Mg", "1b", 0, 0, 0.5], ["Cu", "2d", "1/3", "2/3", 0.3104], ["Ge", "2d", "1/3", "2/3", 0.7394]], "relaxed_in": "r²SCAN", "starting_structure": "a calculated one from the Alexandria database"}, "ground_state": {"method": "r²SCAN", "program": "our DFT code", "energy_above_hull_meV_per_atom": 21, "magnetic_order": "none"}, "run_times": {"this_property": ["Our DFT code, r²SCAN single point with Bader charges (6 atoms, 1,125 k-points): 18 s on 4 vCPUs (AMD EPYC)."]}}